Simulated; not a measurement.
{"formula": "NbRu2Ir", "space_group": "P4/mmm", "property": "orbital make-up of the electronic states", "method": {"name": "r²SCAN, with Löwdin's projections of the states", "program": "our DFT code", "known_error": "In our tests on 61 crystals, our DFT code and VASP agreed within 0.05 eV on a centre and 1 point on a share nine times in ten, but another choice of orbitals often changes a share by 10 to 60% of itself, and typically moves a centre by 0.1 eV, or by 0.3 for an early metal's d and 0.7 for a metal's p."}, "notes": ["Our DFT code projects the states on free atoms' orbitals, made orthogonal by Löwdin's method, and our own script averages over energy, so counts and shares are approximate.", "A shell's centre is the mean energy of the middle 80% of its filled states, over all its element's atoms, and its marks are the means around their 10% and 90% points. Its count includes its share of the bonds, so a formally empty shell has one too.", "Energies are from the Fermi level, and states are counted down to −12 eV, or −17 for Nb 4d. A shell may have gaps between its marks, so its centre is a mean and needn't be a level. Weight in a distant band can pull a mark far out, and the centre too.", "Densities of states are of both spins, and are converged to about 5%, except beside narrow peaks and in dips. Those at the Fermi level are averaged over about 0.1 eV, so beside a steep edge they take in its tail.", "The rest of the states lies in shells that aren't named, such as most elements' outer s, or in no orbital, as between the atoms. Most metals' empty p shells aren't projected on, so their neighbours' counts and shares take in part of that weight.", "These states are calculated without spin–orbit coupling, which would split Ir 5d."], "structure": {"cell": {"a": 3.881, "c": 3.878}, "sites": [["Nb", "1a", 0, 0, 0], ["Ru", "2e", 0, 0.5, 0.5], ["Ir", "1c", 0.5, 0.5, 0]], "relaxed_in": "r²SCAN", "starting_structure": "a calculated one from the Open Quantum Materials Database"}, "values": {"filled_shells": {"Nb 4d": {"electrons_per_atom": 4.1, "centre_eV": -3.03, "lower_mark_eV": -5.5, "upper_mark_eV": -0.7}, "Ru 4d": {"electrons_per_atom": 7.2, "centre_eV": -2.66, "lower_mark_eV": -5.2, "upper_mark_eV": -0.6}, "Ir 5d": {"electrons_per_atom": 7.8, "centre_eV": -3.34, "lower_mark_eV": -5.3, "upper_mark_eV": -0.9}}, "states_at_the_fermi_level_per_eV_per_atom": 0.93, "mean_states_per_eV_per_atom_in_ranges_from_the_fermi_level": {"−1.5 to 0 eV": 1.14, "−0.3 to 0 eV": 0.93, "0 to 0.3 eV": 0.83, "0 to 1.5 eV": 0.54}, "shares_at_the_fermi_level_percent": {"Ru 4d": 59, "Ir 5d": 16, "Nb 4d": 13, "the rest": 12}, "states_at_the_fermi_level_per_eV_per_atom_of_its_element": {"Nb 4d": 0.48, "Ru 4d": 1.1, "Ir 5d": 0.6}}, "ground_state": {"method": "r²SCAN", "program": "our DFT code", "energy_above_hull_meV_per_atom": 7, "magnetic_order": "none"}, "notes_on_the_results": {"notes": ["Within 1.5 eV of the Fermi level the density of states, per eV and atom and averaged over about 0.1 eV, is highest (1.29) at −0.60 eV. Within 1.5 eV of the Fermi level it is lowest (0.37) at +0.85 eV."]}, "run_times": {"this_property": ["Our DFT code, r²SCAN single point with density of states (4 atoms, 9×9×9 k-mesh, 17×17×17 k-mesh for the density of states): 23 s on 4 vCPUs (AMD EPYC)."]}}